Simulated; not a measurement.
{"property": "XPS core-level shifts at a defect", "host": "silicon", "formula": "Si", "space_group": "Fd-3m", "defect": "an interstitial C next to an interstitial F", "symbol": "C_i–F_i(-1)", "charge": -1, "series": ["Core-level shifts of C in silicon", "Core-level shifts of F in silicon", "Core-level shifts of the host's atoms around an interstitial guest next to an interstitial F in silicon"], "method": "Every value is calculated by DFT, and not measured, in the plane-wave PAW program VASP 6.6.1. The cell has 216 sites, on a lattice from r²SCAN in our DFT code, with one mean-value k-point, a cutoff of 410 eV and the PAW files C, F and Si_GW. The start is the lowest state of this charge in an earlier search of many sites, shapes and spins, in r²SCAN and HSE06. Its relaxation is in the meta-GGA r²SCAN, as a closed shell. That state's bonds, charges and core levels are used to choose at most three atoms, within 5.5 Å of the defect. On that structure, r²SCAN, the screened hybrid HSE06 and the GGA PBEsol give each one's binding energy as the difference of two total energies (ΔSCF), without and with a whole core hole. Its electron leaves the cell, the valence electrons relax, and the atoms and the other core electrons are held. The hole has no spin, and there is no spin–orbit coupling. Such an energy holds a constant of the PAW file, so only its shift is given, from a reference in the same supercell. Our own code aligns each cell with the perfect one by its far atoms' core levels, and takes out the potential of a charged defect's images, as Kumagai and Oba's point charges (Phys. Rev. B 89, 195205) in the crystal's calculated static permittivity. The warm-ups start from neutral atoms' density, which in a charged cell draws a harmless warning from VASP's mixer (BRMIX).", "definitions": "A positive shift is to a higher binding energy. It's that between two peaks of one sample, with one Fermi level, in the limit of few defects. A defect that moves the Fermi level also moves all the peaks together, which isn't counted. A charged defect's own potential is counted, with no screening by free carriers or by a nearby defect of the other sign. The initial-state part is from the Kohn–Sham core level in the ground state, and the screening part is the rest, which is negative where the electrons screen the hole better than at the reference. The final state is the one that an SCF with a closed shell reached, and there are no satellites, widths or intensities. Few atoms lie beside a dilute defect, so a shift doesn't show that its peak could be seen. A small v is a vacancy.", "lab_check": "This method missed its lab check, whose mark was a mean miss of 25%. On 36 shifts of a host's atom with one or two known bonds changed, r²SCAN's mean miss was 0.63 eV, or 56% of the measured shifts' mean size (59% in HSE06 and 52% in PBEsol). Of the 34 that were measured at 0.3 eV or more, it gave 33 the right sign and 1 almost no shift, but it gave the smaller shift of Si–H in silicon the wrong sign. All are lines of O, C, Si, Ge or As, so no metal's line was checked, and none was measured at a lone defect in a bulk crystal. They are of the same bond at a surface, at an interface or in a film, where its strain, screening and charge differ. Our shift was too large in 13 of the 14 where our defect was charged (mostly O–H), and too small in 15 of the 22 where it was neutral. On 6 shifts between two forms of a guest, mostly in heavily doped or implanted samples, r²SCAN's mean miss was 2.55 eV (89%), with every sign right. Most of that miss is from two shifts in SiO₂ between forms of opposite charge, which it made about 2.5 times too large.", "known_error": "In our tests in r²SCAN, a cell about twice as large moved 35 shifts at 16 charged defects by a mean 0.02 eV (1.5% of their mean size) and at most 0.08, and 12 shifts at 6 neutral ones by a mean 0.04 eV (6%) and at most 0.15, at a deep defect in silicon. A cutoff of 600 eV with harder PAW files for the light elements moved 20 shifts by a mean 0.01 eV (0.7%). Like atoms' core levels in the perfect cells differ by up to 0.04 eV, and mostly by under 0.01, so a shift of under 0.1 eV means little. Searching 61 defects again, with three times the random moves, found a lower state at 7 of their 183 stable charges (4%).", "notes": ["With one k-point, atoms that should be alike beside a deep defect in silicon can differ in their places and shifts, and the most shifted of them is the one given. ", "In our tests on a few gas molecules, the frozen core of this PAW file for Si made Si 2p shifts about 10% larger than all-electron ΔSCF's in PySCF with bonds to F or Cl, and about 20% with bonds to O."], "lines": [{"line": "C 1s", "atom": "C1", "which": "the defect's own C", "neighbours_in_r²SCAN": "3 Si at 1.76 to 1.82 Å", "against": "the line of C_Si(0) in the same crystal", "shift_eV": {"r²SCAN": -2.89, "HSE06": -3.03, "PBEsol": -2.64}, "agreement_between_methods": "The three methods agree on the sign. They span 0.39 eV, or 14% of their mean size.", "parts_in_r²SCAN_eV": {"initial_state": -2.9, "screening": 0.01}, "alignment_and_images_included_in_r²SCAN_eV": -0.14, "reference_sites_in_r²SCAN": [{"neighbours": "4 Si at 2.01 to 2.02 Å"}]}, {"line": "F 1s", "atom": "F2", "which": "the defect's own F", "neighbours_in_r²SCAN": "1 Si at 1.67 Å", "against": "the line of F_i(+1) in the same crystal", "shift_eV": {"r²SCAN": -2.85, "HSE06": -2.91, "PBEsol": -2.6}, "agreement_between_methods": "The three methods agree on the sign. They span 0.31 eV, or 11% of their mean size.", "parts_in_r²SCAN_eV": {"initial_state": -2.66, "screening": -0.19}, "alignment_and_images_included_in_r²SCAN_eV": -0.41, "reference_sites_in_r²SCAN": [{"neighbours": "2 Si at 1.75 Å"}]}, {"line": "Si 2p", "atom": "Si3", "which": "the Si whose bonds the defect changes most, or one of several such, which is on or near a site of its own, 1.7 Å from the nearest part of the defect", "neighbours_in_r²SCAN": "1 F at 1.67 Å, 1 C at 1.76 Å and 2 Si at 2.31 to 2.32 Å", "against": "the line of Si in the perfect crystal", "agreement_between_methods": "The three methods agree on the sign. They span 0.06 eV, or 25% of their mean size.", "parts_in_r²SCAN_eV": {"initial_state": -0.12, "screening": 0.4}, "alignment_and_images_included_in_r²SCAN_eV": -0.18, "reference_sites_in_r²SCAN": [{"neighbours": "4 Si at 2.36 Å"}]}], "structure_in_r²SCAN": {"shape": "One C lies between the sites, with 3 Si at 1.76 to 1.82 Å. One F lies between the sites, with 1 Si at 1.67 Å. Those two atoms are 2.72 Å apart.", "largest_force_eV_per_Å": 0.02, "triplet_above_the_closed_shell_at_this_structure_and_k_point_eV": 0.62, "nearest_and_most_shifted_atoms": {"columns": "atom, x, y and z (Å from the defect's middle), and initial-state shift (eV; C 1s, F 1s and Si 2p) from its own site in the perfect crystal, or for one of the defect's own atoms from its reference", "rows": ["C1 -0.586 0.595 -1.072 -2.90", "F2 0.586 -0.594 1.072 -2.66", "Si3 -0.564 0.551 0.683 -0.12", "Si4 -1.805 1.812 -1.614 -0.24", "Si5 0.629 -0.619 -1.684 -0.38", "Si6 2.001 -2.000 -0.156 -0.16", "Si7 -0.663 -2.150 2.782 -0.27", "Si8 2.149 0.662 2.781 -0.27", "Si9 0.719 -3.423 1.298 -0.27", "Si10 -2.199 -0.787 1.611 -0.62", "Si11 0.782 2.192 1.608 -0.61", "Si12 3.420 -0.718 1.298 -0.27", "Si13 0.729 -0.731 4.088 -0.24", "Si14 -0.646 -2.143 -2.870 -0.50", "Si15 2.151 0.650 -2.874 -0.51", "Si16 -0.612 3.389 -2.839 -0.44", "Si17 -3.384 0.614 -2.836 -0.43", "Si18 -3.484 0.661 2.846 -0.34"]}, "references": {"C_Si(0)": "One C lies on a 4-fold site of Si, with 4 Si at 2.01 to 2.02 Å.", "F_i(+1)": "One F lies between the sites, with 2 Si at 1.75 Å. Of the host's other atoms, these have drawn apart: Si–Si from 2.36 to 3.50 Å."}, "primitive_cell_Å": ["0.0000 2.7221 -2.7221", "-2.7221 -2.7221 0.0000", "0.0000 2.7221 2.7221"], "supercell_matrix": [[-3, -6, -3], [-3, 0, 3], [-3, 0, -3]], "nearest_image_Å": 16.3}, "run_times": ["r²SCAN relaxation in VASP, with core levels and a triplet's single point, 2 runs (217 to 218 atoms): 1,533 to 1,629 s each on 16 vCPUs (AMD EPYC).", "r²SCAN relaxation of the perfect cell in VASP, with core levels and Bader charges (216 atoms): 645 s on 16 vCPUs (AMD EPYC).", "r²SCAN relaxation in VASP, with core levels, a triplet's single point and Bader charges (216 atoms): 1,351 s on 16 vCPUs (AMD EPYC).", "r²SCAN single point in VASP, and its Bader charges in critic2 (216 atoms): 600 s on 16 vCPUs (AMD EPYC).", "r²SCAN single points without a core hole and with each, in VASP, from a semilocal warm-up, 4 runs (216 to 218 atoms): 562 to 2,234 s each on 16 vCPUs (AMD EPYC, Intel Xeon).", "HSE06 single point without a core hole, in VASP, from a semilocal warm-up, 4 runs (216 to 218 atoms): 1,360 to 1,732 s each on 16 vCPUs (AMD EPYC).", "HSE06 single point with a core hole, in VASP, from a semilocal warm-up, 6 runs (216 to 218 atoms): 1,391 to 2,911 s each on 16 vCPUs (AMD EPYC).", "PBEsol single points without a core hole and with each, in VASP, from a semilocal warm-up, 4 runs (216 to 218 atoms): 415 to 1,589 s each on 16 vCPUs (AMD EPYC).", "PBEsol single point without a core hole, in VASP, from a semilocal warm-up (216 atoms): 205 s on 16 vCPUs (AMD EPYC)."]}